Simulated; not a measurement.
{"formula": "MgCdSi2As4", "space_group": "I-4", "property": "large polarons", "method": {"name": "r²SCAN, by Fröhlich's model and Feynman's solution of it, from the band masses, the Born charges and the vibrations at Γ", "program": "dft", "known_error": "In our tests on six simple semiconductors and halides, the electrons' coupling lay within 20% of the value that follows from measurements in five (listed by Devreese, arXiv:cond-mat/0004497) and was half of it in CuCl (whose measured phonon we took from memory), and holes, edges of d or f bands and compounds of Pb, Bi or Po weren't tested."}, "notes": ["Spin–orbit coupling is left out. Where an edge is made of the levels of As, other than s levels, it can change that carrier's mass severalfold, and the other values change with the mass.", "Masses are in electron masses, at the polar phonons' energy from each band edge, and α is the Fröhlich coupling. The model leaves out short-range forces, which can trap a carrier whatever its α.", "Here k is in the reciprocal vectors of the cell that is given.", "The remaining notes are on the crystal's structure and ground state.", "The gap in r²SCAN is typically 20 to 30% too narrow, by our tests."], "structure": {"cell": {"a": 5.912, "c": 10.823}, "sites": [["Mg", "2a", 0, 0, 0], ["Cd", "2c", 0, 0.5, 0.25], ["Si", "2b", 0, 0, 0.5], ["Si", "2d", 0, 0.5, 0.75], ["As", "8g", 0.2114, 0.2535, 0.6229]], "relaxed_in": "r²SCAN", "starting_structure": "a calculated one from the Open Quantum Materials Database"}, "values": {"electron_frohlich_coupling": 0.188, "electron_polaron_binding_meV": 6.5, "electron_polaron_mass_m_e": 0.29, "hole_frohlich_coupling": 0.217, "hole_polaron_binding_meV": 7.5, "hole_polaron_mass_m_e": 0.35, "mean_longitudinal_polar_phonon_meV": 34}, "ground_state": {"method": "r²SCAN", "program": "dft", "energy_above_hull_meV_per_atom": 0, "magnetic_order": "none"}, "notes_on_the_results": {"notes": ["ε∞ is 9.95 and ε₀ is 12.2, and 1/ε∞ − 1/ε₀, as a mean over directions, is 0.0185. The longitudinal polar modes that screen most lie between 23 and 50 meV.", "Electrons, at a point near k = (0, 0, 0.11): the conductivity mass is 0.28, and α uses ⟨√m⟩² = 0.25. Summed over the polar modes, α is 0.19, and with a mean phonon of 34 meV the length √(ħ/2mω) is 21.1 Å. The polaron is bound by 6.5 meV, and its mass is 0.29. At Γ the conduction bands are within 0.04 eV of this edge, which a parabola with that conductivity mass wouldn't be, so the electrons' values are rough.", "Holes, at Γ: the conductivity mass is 0.34, and α uses ⟨√m⟩² = 0.32. Summed over the polar modes, α is 0.22, and with a mean phonon of 34 meV the length √(ħ/2mω) is 18.5 Å. The polaron is bound by 7.5 meV, and its mass is 0.35. With the band's anisotropy, the coupling adds to the polaron's mass, to first order, as α = 0.25 would in a round band. By direction and band, the masses run from about 0.12 to 0.48 or more, so one mass stands for them only roughly.", "Each band within 0.12 eV of an edge is calculated out to 0.4 Å⁻¹ from it, and interpolated smoothly between the calculated directions. The conductivity mass is from the carriers' mean squared speed in those bands, by Boltzmann's weights. Their kT is set to two fifths of the phonons' energy, so that a parabolic band's current would be carried at that energy.", "For the coupling and the range of masses, a band is taken as a parabola in each direction, which understates α and the polaron's mass where it flattens further out. Where it doesn't reach the phonons' energy, the parabola is fitted where it comes nearest to that, and is rough. In the coupling, a split-off band counts by its Boltzmann factor at 300 K, or is left out if it's over 0.04 eV away and flat in some direction. A polaron's mass is the conductivity mass times the factor that Feynman's whole solution gives for the ellipsoid that best fits its band."]}, "run_times": {"this_property": ["r²SCAN DFPT Γ-point phonons, permittivity and Born charges with their ground state (8 atoms, 75 k-points, 672-point k-mesh for the field's response in a reduced basis): 9.8 min on 16 vCPUs (AMD EPYC).", "r²SCAN single point with band energies, 4 runs (8 atoms, 4×4×4 k-mesh): from 8 s (bands at 1 k-point) to 39 s (bands at 99 k-points) on 4 vCPUs (Intel Xeon), summing to 81 s.", "Together these used 2.7 vCPU-hours."]}}